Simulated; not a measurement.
{"formula": "Ag2MnGeSe4", "space_group": "Pmn2_1", "property": "piezoelectric response", "method": {"name": "r²SCAN+rVV10, from the Berry phases and stresses of strained cells, the Born charges and the vibrations at Γ, at 0 K, with those charges from Berry phases, and with the electronic permittivity in PBEsol+U (U = 3.9 eV on Mn), in its magnetic order and averaged over that order's domains", "program": "dft", "known_error": "In our tests of r²SCAN on three crystals like wurtzite, d₃₃ was 2 to 20% from the measured one, and a soft crystal's coefficients, or those whose electrons' and atoms' parts largely cancel, can be much further off; none of those tests was on a magnet."}, "notes": ["The coefficients are the independent ones of one structural domain, in Voigt's notation, with x along a and y in the plane of a and b. e is for a held strain, and d for a free crystal. Both change sign in the inverted crystal.", "The remaining notes are on the crystal's structure and ground state.", "Without a U, the gap in r²SCAN+rVV10 of a compound with moments on an open d shell can be several times too narrow.", "r²SCAN+rVV10 can choose the wrong magnetic order, or give one to a crystal that really has none."], "caution": "Some of these results are doubtful; see the notes after them.", "values": {"largest_longitudinal_e_C_per_m2": 0.28, "largest_longitudinal_d_pC_per_N": 6.8, "largest_shear_d_pC_per_N": 12.7, "size_of_hydrostatic_d_pC_per_N": 0.3, "largest_longitudinal_g_mV_m_per_N": 64.5, "largest_thickness_coupling_k2_percent": 0.9, "largest_shear_thickness_coupling_k2_percent": 2.0, "largest_clamped_film_e31f_C_per_m2": 0.28, "largest_harvesting_figure_GPa": 0.79, "e_C_per_m2": {"e15": 0.06, "e24": 0.15, "e31": 0.13, "e32": 0.11, "e33": -0.28}, "d_pC_per_N": {"d15": 5.2, "d24": 12.7, "d31": 2.9, "d32": 4.3, "d33": -6.8}, "elastic_constants_GPa": {"C11": 67.0, "C12": 40.8, "C13": 33.8, "C22": 71.1, "C23": 45.3, "C33": 82.7, "C44": 11.6, "C55": 10.6, "C66": 8.8}}, "structure": {"cell": {"a": 7.997, "b": 7.3, "c": 6.848}, "sites": [["Ag", "4b", 0.2604, 0.1837, 0], ["Mn", "2a", 0, 0.6494, 0.0327], ["Ge", "2a", 0, 0.3285, 0.5226], ["Se", "2a", 0, 0.3347, 0.1767], ["Se", "2a", 0, 0.6238, 0.6628], ["Se", "4b", 0.2417, 0.1625, 0.6229]], "relaxed_in": "r²SCAN+rVV10", "starting_structure": "a calculated one from the Materials Project"}, "ground_state": {"method": "r²SCAN+rVV10", "program": "dft", "energy_above_hull_meV_per_atom": 21, "magnetic_order": "antiferromagnetic"}, "notes_on_the_results": {"notes": ["Those differ slightly, which adds to the error of any difference between the runs, and can by itself fail a check.", "Perturbation theory here doesn't take r²SCAN with spin, so the electronic permittivity, on which k² and g rest in part, is PBEsol+U's. HSE06 gave no electronic permittivity. The response to a field didn't converge with the k-points of our usual mesh, and no finer one was run. So PBEsol stood in for HSE06, with a U of 3.9 eV on Mn. In our tests PBEsol+U's value was 8 to 34% above HSE06's in seven magnets, and 81% in one with a narrow gap, so it doesn't compare well with another crystal's in HSE06.", "The longitudinal e is largest in size along c, at −0.28 C/m². Of that, +0.59 comes from the electrons with the atoms held, and −0.87 from the atoms' shifts.", "A plate's most nearly longitudinal thickness vibration has a coupling k² of up to 0.9%, with the plate's normal along c. Along it, the static permittivity with the cell held is 11.7, and the stiffness against stretching is 83 GPa. A shear thickness vibration's k² is up to 2.0%, with the normal along (x, y, z) = (0.00, 0.51, 0.86). Its motion is along (x, y, z) = (0.00, 0.89, −0.45), with an e of 0.18 C/m² in size and a stiffness at zero field of 14.6 GPa. The static permittivity along that normal is 11.5.", "In a film that its substrate holds in the plane, the transverse coefficient e₃₁,f, which is the charge on its faces for a stretch in the plane, is up to 0.28 C/m² in size, with the film's normal along (x, y, z) = (0.00, 0.89, 0.45). With that normal, e₃₁,f is −0.28 C/m² for a stretch along (x, y, z) = (0.00, −0.45, 0.89), against −0.01 for one across that. Of the −0.28, +0.62 comes from the electrons with the atoms held, and −0.90 from the atoms' shifts. The harvesting figure e₃₁,f²/ε is up to 0.79 GPa, with the normal along (x, y, z) = (0.00, 0.89, 0.45), where the film's relative permittivity is 11.2.", "In size, the largest longitudinal d is 6.8 pC/N, along c. The largest voltage coefficient g of a plate with electrodes on its faces, which is d over the free crystal's permittivity, both along its normal, is 64.5 mV m/N, along c. The largest shear coefficient of any cut is 12.7 pC/N in size, with the field along b, and the shear in a plane that contains the field. The hydrostatic coefficient, which is the polarisation that an equal pressure on all sides gives, is 0.3 pC/N in size. For a field along the polar axis, in whichever sense gives the larger result, the least of the three principal strain coefficients is −4.3 pC/N.", "A comparison in PBEsol, with a U of 3.9 eV on Mn, without dispersion forces, on the crystal relaxed again, gave no result. In PBEsol+U the least direct gap is only 0.24 eV, under our limit of 0.3 eV, below which the response to a field may not be converged. That relaxation, and any run in PBEsol with phonons or Berry phases, count in this record's times, but not in its values."]}, "run_times": {"this_property": ["r²SCAN+rVV10 finite-difference Γ-point phonons with their ground state (32 atoms, 54 k-points, spin-polarised): 2.0 min on one H100 GPU.", "r²SCAN+rVV10 single point with Berry-phase polarisation, 43 runs (32 atoms, 80 k-points, spin-polarised): 12 to 46 min each on 16 vCPUs, summing to 18 h.", "r²SCAN+rVV10 single point with Berry-phase polarisation, 6 runs (32 atoms, 80 k-points, spin-polarised): 75 to 78 s each on one H100 GPU, summing to 7.6 min.", "HSE06 single point (32 atoms, 12 k-points, spin-polarised): 2.3 min on 16 vCPUs (AMD EPYC 9R45).", "HSE06 DFPT permittivity and Born charges with their ground state (32 atoms, 12 k-points, spin-polarised): 5.9 h on 32 vCPUs (AMD EPYC).", "PBEsol+U single point, 3 runs (32 atoms, spin-polarised): from 31 s (16 k-points) to 2.4 min (54 k-points) on 4 vCPUs, summing to 3.5 min.", "PBEsol+U single point (32 atoms, 64 k-points, spin-polarised): 47 s on 16 vCPUs (AMD EPYC).", "PBEsol+U search for the lowest filling of the orbitals (32 atoms, 4 k-points, spin-polarised, light settings): 21 s on 4 vCPUs (AMD EPYC 9R45).", "PBEsol+U single point (32 atoms, 54 k-points, spin-polarised): 90 s on 4 vCPUs (Intel Xeon 6975P-C).", "PBEsol+U single point with band energies (32 atoms, 54 k-points, bands at 68 k-points, spin-polarised): 2.5 min on 16 vCPUs (AMD EPYC).", "PBEsol+U single point with band energies (32 atoms, 54 k-points, bands at 5 k-points, spin-polarised): 3.7 min on 4 vCPUs (Intel Xeon Platinum 8375C).", "PBEsol+U DFPT permittivity and Born charges with their ground state (32 atoms, 54 k-points, further k-points of its own for the field's response, spin-polarised): 19 min on 16 vCPUs (AMD EPYC).", "r²SCAN+rVV10 single point with Berry-phase polarisation, 9 runs (32 atoms, 175 k-points, spin-polarised): 2.2 to 9.8 min each on 16 vCPUs, summing to 58 min.", "PBEsol+U relaxation (32 atoms, 32 k-points, spin-polarised, 6 steps): 4.6 min on 4 vCPUs (Intel Xeon 6975P-C).", "PBEsol+U single point with band energies (32 atoms, 54 k-points, bands at 68 k-points, spin-polarised): 3.0 min on 16 vCPUs (AMD EPYC).", "PBEsol+U single point with band energies, 2 runs (32 atoms, 54 k-points, bands at 5 k-points, spin-polarised): 88 s to 2.1 min each on 4 vCPUs (Intel Xeon 6975P-C).", "Together these used 496 vCPU-hours and 9.6 min of an H100."]}}